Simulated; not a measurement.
{"what": "The passage of one W atom through monolayer 1H-TaS₂ with one Ta vacancy.", "series": ["Metals through monolayer 1H-TaS₂ with one Ta vacancy (the metal changes)", "W through openings in monolayer 1H-TaS₂ (the opening changes)", "W through sheets with one metal vacancy (the sheet changes)"], "method": "Plane-wave PAW DFT in our DFT code, with a smooth cutoff about 330 eV, Gaussian smearing of 0.1 eV, a dipole correction and a search for lower electronic states at each minimum and top. Structures, and every value that names no other method, are from rev-vdW-DF2 on a shifted 2×2 k-mesh, at its own lattice constant. The values of r²SCAN+rVV10, RPBE are single points at those structures, and not their own minima or saddles. RPBE has no dispersion. In our tests r²SCAN+rVV10 made cells of this sheet magnetic with no guest, which is probably false and makes that method's values noisy. Each value under energies includes the change that rev-vdW-DF2 gave on a shifted 4×4 k-mesh. The periodic cell is neutral, with one guest, and the sheet free-standing, with no substrate, metal film or field. Energies are static, with no zero-point or thermal terms, and with collinear spin and no spin–orbit coupling.", "search": "The learned potential PET-MAD-S 1.6 proposed the structures: it dropped the atom on up to ten spots of each face (or of one, where they're alike) and put it at 16 random places in the sheet, all within 2.5 Å of the defect's middle. The minima and tops given here were then relaxed in rev-vdW-DF2, with every atom free and the cell fixed, the tops by a climbing elastic band. The atom was also dropped into the widest channel in rev-vdW-DF2 itself. The path is the lowest over all those hops, which may be joined through copies by symmetry. Hops that looked far lower than the highest weren't climbed. No path was tried on which the atom stays behind in place of one of the sheet's, so a lower route may exist.", "lab_check": "The barriers are unchecked, as we found no measured one for a metal's passage through a known opening. Against related measurements, mostly on supported sheets or bulk crystals, r²SCAN+rVV10 missed two of our marks. Taking a top under the free atom's energy plus 0.3 eV as passable, it gave 4 of 5 reported outcomes (3 of them inferred with DFT's help), but not the only one that was blocked, Au at bilayer silica. For K on graphene it gave a binding 46% (0.46 eV) stronger, and a height just over 7% lower, than those on graphite, against marks of 25% and 7%. It met our marks on 6 bond lengths in graphene's holes (1.2% off on average; 4 are EXAFS fits of N-doped carbon powders) and on adatoms' sites and magnetism (5 of 6 right, but not Co's site).", "known_errors": "The search can miss a lower path or minimum. A second one, with other random starts and twice the effort, moved 5 of 58 random cases' barriers by over 0.1 eV: one down by 0.4 eV (53%), and four up by 8 to 14%. Another learned potential led DFT to a barrier over 0.1 eV lower in 2 of 27 (by 4 to 5%), and to such a deeper minimum in 1 of 28 (by 7% of its binding). Cells about twice as large moved 10 barriers by 0.05 eV on average (1.5% of their mean, but 45% of the smallest), and their binding energies by up to 7%, though the cases that depend most on the k-mesh weren't among them. In 4 cases VASP, on the same structures, differed by up to 0.02 eV in the barrier (at most 8%) and up to 0.13 eV in the binding energy (29% of that one).", "definitions": "A minimum counts if the guest has pulled none of the sheet's atoms from its place and lies within 3.3 Å of the defect's axis, or else only where no other was found. A landing is the lowest such one that an atom dropped from that side relaxed into, which can lie within the sheet, or at which the proposed paths stopped at over 2.1 Å from the middle on that side, if the way from there has the same top. A barrier is the path's top over that landing, so it leaves out the energy to get away again afterwards. The binding energy is the free atom's and the empty sheet's, less that of the deepest minimum that counts, which needn't lie on the path. A height is over the sheet's middle plane, as that lies about the atom. The solid metal is bcc W.", "empty_sheet": {"cell": "S32Ta15", "unstrained_lattice_constant_A": 3.325, "faces_are_alike": true, "widest_straight_channel_radius_to_the_nuclei_A": 1.86, "cell_moment_muB": {"rev-vdW-DF2": 0.0, "r²SCAN+rVV10": 0.96, "RPBE": 0.0}, "work_function_of_the_upper_face_eV": 5.86, "about": "This is the lowest form that was found from starts near the plain cut. One whose atoms have hopped to other sites could be lower.", "largest_move_as_the_opening_relaxed_A": 0.86}, "free_atom_moment_muB": {"rev-vdW-DF2": 6.0, "r²SCAN+rVV10": 6.0, "RPBE": 6.0}, "outcome": "From above the atom relaxes as far as it does from below, so no barrier was found on the way in. What holds it back is the depth of its minimum. Another drop stopped further out, at a height of 2.1 Å and 6.1 eV higher in rev-vdW-DF2, and the hop in from there wasn't climbed. In rev-vdW-DF2 the opening holds the atom 7.2 eV more tightly than the perfect sheet does, so getting away costs more than passing.", "energies": {"barrier_from_above_eV": {"rev-vdW-DF2": 0.0}, "binding_energy_eV": {"rev-vdW-DF2": 13.45, "r²SCAN+rVV10": 13.27, "RPBE": 12.36}, "deepest_minimum_over_the_solid_metal_eV": {"rev-vdW-DF2": -4.71}, "deepest_minimum_over_an_adatom_on_the_perfect_sheet_eV": {"rev-vdW-DF2": -7.19, "r²SCAN+rVV10": -7.95, "RPBE": -7.31}}, "agreement": {"binding_energy": "The 3 functionals span 1.09 eV (8% of rev-vdW-DF2's value), and agree on the sign."}, "landing_from_above": {"height_A": -0.0, "nearest_neighbours_A": {"S": [2.45, 2.45, 2.45, 2.45, 2.45, 2.45], "Ta": [3.23, 3.23, 3.26, 3.26, 3.27, 3.27]}, "guest_hirshfeld_moment_muB": 0.0, "guest_bader_charge_e": 1.25, "sheet_bonds_opened": ["S–S from 2.12 to 3.15 Å", "S–S from 2.13 to 3.17 Å"], "largest_move_of_a_sheet_atom_A": 0.85, "cell_moment_muB": {"rev-vdW-DF2": 0.0, "r²SCAN+rVV10": 1.29, "RPBE": 0.22}, "work_function_of_the_upper_face_eV": 6.09}, "structures": {"about": "Cartesian positions in Å, from rev-vdW-DF2, of the guest and of 24 of the sheet's atoms about its way.", "cell": [[13.302, 0.0, 0.0], [-6.651, 11.52, 0.0], [0.0, 0.0, 17.0]], "empty": ["S 1.64 -0.95 1.35", "S 1.39 -0.86 -0.76", "Ta -1.85 3.03 -0.14", "S -0.05 1.65 0.78", "S 0.00 1.89 -1.33", "S -1.63 4.79 1.53", "Ta 1.71 -3.12 0.14", "S 3.33 -3.81 -1.53", "Ta 3.54 0.04 0.10", "S 4.96 -0.98 -1.55", "Ta 1.81 3.04 -0.10", "S 3.31 1.97 1.58", "S 3.36 1.88 -1.58", "S 1.63 4.79 1.55", "S -4.95 -0.94 1.52", "S -3.30 -3.82 -1.52", "Ta -3.27 -0.07 -0.10", "S -1.78 -1.04 1.64", "S -1.80 -1.02 -1.65", "S -3.28 1.90 1.48", "S -3.36 1.91 -1.67", "Ta -1.69 -2.81 0.10", "S -0.03 -3.86 1.66", "S 0.01 -3.79 -1.48"], "landing_from_above": ["W -0.01 0.00 0.00", "S 1.62 -0.94 1.57", "S 1.62 -0.94 -1.57", "Ta -1.60 2.81 0.00", "S 0.00 1.87 1.59", "S 0.00 1.87 -1.58", "S -1.67 4.78 1.54", "Ta 1.62 -2.83 0.00", "S 3.30 -3.82 -1.56", "Ta 3.26 0.01 0.00", "S 4.96 -0.95 -1.56", "Ta 1.63 2.83 0.00", "S 3.32 1.92 1.57", "S 3.32 1.92 -1.57", "S 1.67 4.77 1.57", "S -4.98 -0.95 1.54", "S -3.30 -3.83 -1.57", "Ta -3.24 -0.01 0.00", "S -1.62 -0.94 1.58", "S -1.62 -0.94 -1.58", "S -3.34 1.93 1.55", "S -3.34 1.93 -1.55", "Ta -1.63 -2.82 0.00", "S 0.00 -3.84 1.57", "S 0.00 -3.84 -1.57"]}, "run_times": ["relaxation with rev-vdW-DF2 in our DFT code (3 atoms): 9 s on 8 vCPUs (AMD EPYC).", "starting structures, relaxed by the learned potential PET-MAD-S 1.6 (47 atoms): 48 s on 4 vCPUs (AMD EPYC).", "rev-vdW-DF2 relaxations in our DFT code, with searches for lower electronic states, 25 runs (47 to 48 atoms): 83 to 466 s each on 16 vCPUs (AMD EPYC, Intel Xeon).", "a search for resting places and paths, by the learned potential PET-MAD-S 1.6 (48 atoms): 106 s on 8 vCPUs (AMD EPYC).", "single points in our DFT code, with searches for lower electronic states, by rev-vdW-DF2, r²SCAN+rVV10, RPBE, 3 runs (1 to 48 atoms): 26 to 1,691 s each on 16 vCPUs (AMD EPYC).", "rev-vdW-DF2 relaxation of the solid metal in our DFT code (1 atoms): 9 s on 8 vCPUs (AMD EPYC)."]}